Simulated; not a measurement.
{"formula": "HfCu4Zn5", "space_group": "P4/mmm", "property": "plasma frequency and Fermi velocity", "method": {"name": "r²SCAN", "program": "The DFT code and BoltzTraP2 26.3.1", "known_error": "In our tests on 28 metals, its plasma frequencies missed the measured ones by 13% in the median and were mostly too high, most of all in the magnets Fe and FeSn, at 1.7 and 2.6 times the measured."}, "notes": ["BoltzTraP2 interpolated the bands from 387 irreducible k-points. The sums over the Fermi surface are at 300 K, without spin–orbit coupling. The plasma frequency is Drude's, unscreened. All electrons are taken to have one mean free path λ, which isn't calculated. Correlations that make electrons heavier are left out."], "structure": {"cell": {"a": 2.978, "c": 15.211}, "sites": [["Hf", "1a", 0, 0, 0], ["Cu", "2g", 0, 0, 0.2212], ["Cu", "2g", 0, 0, 0.4073], ["Zn", "1d", 0.5, 0.5, 0.5], ["Zn", "2h", 0.5, 0.5, 0.129], ["Zn", "2h", 0.5, 0.5, 0.3142]], "relaxed_in": "r²SCAN", "starting_structure": "a calculated one from the Alexandria database"}, "values": {"plasma_frequency_eV": 6.84, "rms_fermi_velocity_1e5_m_per_s": 8.26, "resistivity_times_mean_free_path_1e-16_ohm_m2": 9.0, "lowest_plasma_frequency_eV": 5.98, "highest_plasma_frequency_eV": 7.22, "resistivity_times_mean_free_path_along_best_axis_1e-16_ohm_m2": 7.91, "resistivity_times_mean_free_path_along_worst_axis_1e-16_ohm_m2": 12.4}, "ground_state": {"method": "r²SCAN", "program": "dft", "energy_above_hull_meV_per_atom": 46, "magnetic_order": "none"}, "notes_on_the_results": {"notes": ["The plasma frequency is 7.22 eV in the ab plane and 5.98 along c, with a root mean square of 6.84. On their own k-mesh, these sums have 0.35 states per eV and atom at the Fermi level.", "The resistivity times λ is 7.91 × 10⁻¹⁶ Ω m² in the ab plane and 12.4 along c, with a harmonic mean of 9.00."]}, "run_times": {"this_property": ["r²SCAN single point with band energies (10 atoms, 507 k-points, bands at 70 k-points): 37 s on 4 vCPUs (Intel Xeon).", "r²SCAN single point with band energies, 4 runs (10 atoms, 507 k-points): from 7 s (bands at 156 k-points) to 41 s (bands at 320 k-points) on 16 vCPUs, summing to 69 s.", "BoltzTraP2, band interpolation and Boltzmann transport, 3 runs (10 atoms, 7 bands): from 17 s (387 irreducible k-points) to 28 s (156 irreducible k-points) on 4 vCPUs (Intel Xeon), summing to 69 s.", "Together these used 25 vCPU-minutes."]}}